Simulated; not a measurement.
{"formula": "KAgCl2", "space_group": "P2_1/c", "property": "relaxed structure and formation energy", "method": {"name": "r²SCAN+rVV10", "program": "dft"}, "notes": ["The hull is built from a list of measured and predicted phases of these elements, in the same method. Most of those were relaxed by a learned potential and then loosely by DFT, which in a few left the potential's cell as it was.", "In our tests the cohesive energies of 22 transition metals missed by 0.4 eV per atom on average, and a compound carries its elements' errors in proportion.", "A label such as Cl1 counts that element's sites, in the structure's order.", "The formation energy is relative to bcc K, fcc Ag and Cl₂ molecules.", "r²SCAN+rVV10 puts Cu's and Ag's filled d levels too high, so such a compound's gap is typically 1 to 2 eV too narrow, and can close."], "values": {"formation_energy_eV_per_atom": -1.465, "energy_above_hull_meV_per_atom": 16, "cohesive_energy_eV_per_atom": 3.14, "band_gap_eV": 2.67, "gap_is_direct": false, "least_direct_gap_eV": 2.79, "density_g_per_cm3": 3.54, "volume_Å3_per_atom": 25.57, "magnetic_order": "none", "dimensions_of_bonding": 3, "is_polar": false, "nearest_neighbours_Å": {"Ag–Cl": 2.5, "K–Cl": 3.11}, "neighbours": {"K": "7 Cl (2 at 3.11, 4 at 3.13 and 1 at 3.24 Å)", "Ag": "5 Cl at 2.50 to 3.04 Å and 1 Ag at 3.10 Å", "Cl1": "2 Ag at 2.51 and 3.04 Å and 4 K (1 at 3.11 and 3 at 3.13 Å)", "Cl2": "3 Ag (1 at 2.50, 1 at 2.71 and 1 at 3.01 Å) and 3 K (1 at 3.11, 1 at 3.13 and 1 at 3.24 Å)"}, "shortest_distances_of_other_pairs_Å": {"K–Ag": 3.65}, "lowest_mixture_of_other_formulas": [{"formula": "AgCl", "space_group": "Fm-3m", "share_of_atoms": 0.5, "formation_energy_eV_per_atom": -0.673, "structure_is_from": "the Materials Project"}, {"formula": "KCl", "space_group": "Fm-3m", "share_of_atoms": 0.5, "formation_energy_eV_per_atom": -2.288, "structure_is_from": "the Materials Project"}], "energy_above_that_mixture_meV_per_atom": 16}, "structure": {"cell": {"a": 7.409, "b": 7.755, "c": 7.344, "beta": 104.18}, "sites": [["K", "4e", 0.1908, 0.0641, 0.3102], ["Ag", "4e", 0.3456, 0.6174, 0.3822], ["Cl", "4e", 0.0969, 0.7394, 0.5221], ["Cl", "4e", 0.4339, 0.1379, 0.7147]], "relaxed_in": "r²SCAN+rVV10", "before_relaxation": {"source": "a calculated one from the Alexandria database", "space_group": "P2_1/c", "cell": {"a": 7.597, "b": 7.995, "c": 7.626, "beta": 101.31}, "sites": [["K", "4e", 0.1964, 0.0694, 0.309], ["Ag", "4e", 0.3245, 0.6274, 0.3306], ["Cl", "4e", 0.1019, 0.7331, 0.5092], ["Cl", "4e", 0.4293, 0.1342, 0.7032]]}}, "notes_on_the_results": {"notes": ["DFT reaches this structure both by itself and after a learned potential has taken the relaxation's first steps. No distortion of lower symmetry was looked for, except any that an order of spins or orbitals brings, so the crystal may be unstable against one.", "Through its 5 Cl, Ag shares edges with 3 Ag, and corners with 2 Ag (Ag–Cl–Ag 159°). That count leaves out K.", "Another structure of this formula, one built by analogy with a form of CsAgCl₂, in space group Cmcm, lies 7 meV per atom above the crystal.", "The relaxed crystal is itself among the listed phases, one from Alexandria.", "No moments survive from a start with parallel spins.", "The band gap is indirect, from the zone-boundary point k = (0.5, 0, 0) to Γ. The least direct gap lies at Γ. Here k is in the reciprocal axes of the conventional cell."], "on_the_method": {"known_error": "On compounds with a large volume per atom in our tests, it missed measured formation enthalpies by 0.06 eV per atom and volumes by 1.7% on average. Its competing phases and elements may have used any of our builds. Put on one zero, their energies agreed within 0.13 meV per atom in nine of ten, but about one magnetic run in fifty ended in another state."}}, "run_times": {"relaxation_and_ground_state": ["The learned potential PET-MAD, first guess at the structure, which DFT may not use (16 atoms): 16 s on 4 vCPUs (AMD EPYC).", "r²SCAN+rVV10 single point, 3 runs (16 atoms): from 8 s (3×3×3 k-mesh, spin-polarised) to 15 s (96 k-points) on 16 vCPUs (Intel Xeon), summing to 37 s.", "r²SCAN+rVV10 relaxation, 3 runs (16 atoms): from 6 s (16 k-points, 2 steps) to 10 s (16 k-points, 8 steps) on 16 vCPUs (Intel Xeon), summing to 26 s.", "r²SCAN+rVV10 single point with band energies, 2 runs (16 atoms, 3×3×3 k-mesh): 9 s (bands at 19 k-points) and 12 s (bands at 72 k-points) on 16 vCPUs (Intel Xeon).", "r²SCAN+rVV10 single point with band energies (16 atoms, 3×3×3 k-mesh, bands at 9 k-points): 19 s on 4 vCPUs (Intel Xeon).", "Together these used 25 vCPU-minutes."]}}